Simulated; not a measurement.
{"formula": "Ag2Mo3Te3O16", "space_group": "C2", "property": "Seebeck coefficient against doping and temperature", "of": {"carriers": "holes"}, "method": {"name": "Boltzmann equation at a constant relaxation time, on HSE06's bands with spin–orbit coupling, as our own script fitted them to its levels and r²SCAN's", "program": "The DFT code and BoltzTraP2 26.3.1", "known_error": "In our only tests with gaps over 1 eV in r²SCAN, on three oxides and TiCoSb, whose gaps reach 2.2 eV, it fell short of all 14 measured coefficients, typically by a third."}, "notes": ["BoltzTraP2 interpolated the bands from 88 k-points that symmetry leaves distinct, and misses further points near the edges by about 2 meV.", "Each mass is that of one parabolic band with as many holes and the same conductivity or Seebeck coefficient.", "The values without an axis are for grains of all orientations side by side. In so low a symmetry the axes are the conductivity's principal ones, which are found anew at each doping and temperature.", "While one sign of carrier conducts, the coefficient depends on how the relaxation time changes with energy, and not on its length. The second set of values has scattering in proportion to the density of states, which in doped crystals missed measurements by more, nearly always falling short, and sometimes had the wrong sign.", "The highest power factor is sought among the dopings of 10¹⁷ to 10²¹ per cm³ that give the coefficient the carriers' own sign, and leave the Fermi level within 0.5 eV of the gap.", "Doping only moves the Fermi level in the static crystal's bands, which is crude at 10²¹ per cm³. Phonon drag and polarons are left out, and whether the crystal can be so doped or so heated isn't calculated.", "The remaining notes are on the crystal's structure and ground state.", "r²SCAN puts Cu's and Ag's filled d levels too high, so such a compound's gap is typically 0.8 to 1.5 eV too narrow, and can close."], "caution": "Some of these results are doubtful; see the notes after them.", "values": {"net_doping_per_cm3": [1e+18, 1e+19, 1e+20, 1e+21], "seebeck_coefficient_microvolt_per_K": {"300 K": [681, 483, 287, 108], "600 K": [758, 559, 361, 166], "900 K": [786, 587, 389, 189]}, "seebeck_coefficient_with_scattering_by_density_of_states_microvolt_per_K": {"300 K": [613, 415, 220, 44], "600 K": [710, 512, 314, 122], "900 K": [753, 555, 356, 159]}, "seebeck_coefficient_by_axis_microvolt_per_K": {"best conducting": {"300 K": [677, 479, 283, 101], "600 K": [749, 551, 353, 156], "900 K": [778, 579, 381, 181]}, "second": {"300 K": [674, 476, 280, 94], "600 K": [735, 537, 338, 136], "900 K": [760, 562, 363, 228]}, "third": {"300 K": [710, 512, 318, 157], "600 K": [812, 614, 416, 224], "900 K": [827, 629, 430, 160]}}, "conductivity_over_relaxation_time_1e18_per_ohm_m_s": {"300 K": [0.0038, 0.038, 0.36, 2.5], "600 K": [0.0018, 0.018, 0.18, 1.5], "900 K": [0.0012, 0.012, 0.12, 1.0]}, "conductivity_over_relaxation_time_by_axis_1e18_per_ohm_m_s": {"best conducting": {"300 K": [0.0058, 0.058, 0.55, 3.7], "600 K": [0.0026, 0.026, 0.26, 2.1], "900 K": [0.0017, 0.017, 0.16, 1.4]}, "second": {"300 K": [0.0041, 0.04, 0.39, 2.6], "600 K": [0.0017, 0.017, 0.17, 1.3], "900 K": [0.001, 0.01, 0.099, 0.89]}, "third": {"300 K": [0.0016, 0.016, 0.16, 1.2], "600 K": [0.0011, 0.011, 0.11, 1.0], "900 K": [0.00093, 0.0093, 0.093, 0.82]}}, "fermi_level_below_the_valence_band_top_eV": {"300 K": [-0.15, -0.09, -0.03, 0.04], "600 K": [-0.37, -0.25, -0.13, 0.0], "900 K": [-0.6, -0.42, -0.24, -0.06]}, "conductivity_mass_in_electron_masses": {"300 K": [7.3, 7.4, 7.7, 11], "600 K": [16, 16, 16, 19], "900 K": [23, 24, 24, 27]}, "seebeck_mass_in_electron_masses": {"300 K": [4.3, 4.3, 4.3, 3.9], "600 K": [3.9, 3.9, 3.8, 3.5], "900 K": [3.2, 3.2, 3.2, 2.9]}, "highest_power_factor_over_relaxation_time_1e10_W_per_m_K2_s": {"300 K": 3.9, "600 K": 4.2, "900 K": 3.7}, "doping_at_that_power_factor_per_cm3": {"300 K": 4e+20, "600 K": 7e+20, "900 K": 9e+20}, "seebeck_coefficient_at_that_power_factor_microvolt_per_K": {"300 K": 184, "600 K": 195, "900 K": 199}, "gap_of_these_bands_eV": 3.24}, "structure": {"cell": {"a": 10.342, "b": 11.291, "c": 7.426, "beta": 127.8}, "sites": [["Ag", "2a", 0, 0, 0], ["Ag", "2b", 0, 0.4382, 0.5], ["Mo", "2a", 0, 0.5311, 0], ["Mo", "4c", 0.2258, 0.6935, 0.4706], ["Te", "2b", 0, 0.942, 0.5], ["Te", "4c", 0.2256, 0.7764, 1.0007], ["O", "4c", 0.0297, 0.6843, 0.8385], ["O", "4c", 0.0547, 0.4366, 0.8721], ["O", "4c", 0.0649, 0.2036, 0.3521], ["O", "4c", 0.1077, 0.9186, 0.8387], ["O", "4c", 0.161, 0.8304, 0.5577], ["O", "4c", 0.1973, 0.5911, 0.6166], ["O", "4c", 0.2141, 0.5794, 0.2598], ["O", "4c", 0.2323, 0.8232, 0.246]], "relaxed_in": "r²SCAN", "starting_structure": "a measured one from the Crystallography Open Database"}, "ground_state": {"method": "r²SCAN", "program": "dft", "energy_above_hull_meV_per_atom": 8, "magnetic_order": "none"}, "notes_on_the_results": {"notes": ["The holes are so heavy that they may hop rather than move in bands, which the calculation assumes.", "The bands are r²SCAN's, corrected by a fit to HSE06's own levels at 36 k-points. Near the edges the fit misses a point that is left out of it by about 8 meV, on average.", "The bands have a gap of 3.24 eV, against a gap of 2.14 eV in r²SCAN with spin–orbit coupling.", "Within 0.3 eV of their top, the valence bands have maxima at the zone-boundary point k = (0, 1, 0) (one valley), at the zone-boundary point k = (0, 0, 0.5) (one valley, in one spin–orbit branch, 0.06 eV lower) and at the zone-boundary point k = (0, 0, 0.5) (one valley, 0.11 eV lower). Here k is in the reciprocal axes of the conventional cell. Valleys with a barrier of under 15 meV between them count as one. Where the coupling parts the spins, a valley that is named for a point may lie beside it."]}, "run_times": {"this_property": ["r²SCAN+SOC single point with band energies, 4 runs (24 atoms, 3×3×3 k-mesh): from 25 s (bands at 6 k-points) to 58 s (bands at 39 k-points) on 16 vCPUs (AMD EPYC), summing to 3.1 min.", "Gaussian-process model of a hybrid's correction to the bands, 3 runs: 1 to 2 s each on 4 vCPUs, summing to 5 s.", "HSE06+SOC single point with band energies, 4 runs (24 atoms, 12 k-points, light settings): from 1.8 min (bands at 6 k-points) to 2.7 min (bands at 9 k-points) on 32 vCPUs (AMD EPYC), summing to 9.2 min.", "BoltzTraP2, band interpolation and Boltzmann transport (24 atoms, 36 bands, 88 irreducible k-points): 5 s on 4 vCPUs (AMD EPYC).", "BoltzTraP2, band interpolation and search for valleys (24 atoms, 36 bands, 88 irreducible k-points): 2 s on 4 vCPUs (AMD EPYC).", "Together these used 5.7 vCPU-hours."]}}